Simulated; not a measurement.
{"formula": "Al7BN8", "space_group": "Cm", "property": "a dopant's or impurity's charge states, levels and formation energy", "of": {"defect": "Y on B's site"}, "series": ["Guests on B's site in Al7BN8 (Cm)", "Y on B's site in different crystals"], "results": {"r²SCAN": {"method": {"name": "r²SCAN supercell at one k-point, searched from several starting structures in PBEsol, corrected for its size, and set against HSE06's band edges, with the energies of the states that are stable or nearly so from a larger supercell of 240 atoms", "program": "VASP 6.6.1 for the supercells and the alignment of the band edges, and our DFT code for the host's permittivities, gap in HSE06 and competing phases, with our own scripts for the search, the relaxations and the size correction", "known_error": "As it's run here, against 16 measured levels of s and p elements on a site (12 in Si or Ge), this method was 0.09 eV off on average, or 7% of the gap (34% at worst), where guessing mid-gap is 31% off. That passed our mark. It gave no value for 2 more. The tests of the method as it's run here weren't blind: the calculation, and our rules for which values count, were refined after results on those cases had been seen, though nothing was fitted to them. Localised holes have come out as much as 0.8 eV too deep, which for Zn in Ga₂O₃ was 108% of the measured depth. Formation energies were checked only for 8 interstitial 3d metals in Si, and were 0.43 eV (16%) from measured ones on average, and mostly too low.", "formation_energies": "They are VASP's, all lowered by 0.03 eV, which is our DFT code's difference from it on single points at a charge of 0, each with its own elements. That is because VASP's PAW files here are lighter."}, "values": {"host_band_gap_in_HSE06_eV": 5.08, "stable_charges": [1, 0], "further_charges_may_be_stable": true, "transition_levels": [{"charges": "+1/0", "rests_on": "the carrier's orbital in the distorted cell without it, which avoids self-interaction", "above_valence_band_eV": 0.14, "below_conduction_band_eV": 4.95, "kind": "hole localised at the defect"}], "formation_energy_with_fermi_level_at_valence_band_top_eV": {"+1": -1.17, "0": -1.03}, "formation_energy_with_fermi_level_in_mid_gap_eV": -1.03, "growth_for_these_energies": {"favours_the_defect": "most", "chemical_potentials_from_elements_at_0_K_eV": {"Y": -1.6, "B": -0.43}, "in_equilibrium_with": ["the phases into which the crystal would decompose, in its place", "solid BN from the Materials Project", "solid YN from the Materials Project"]}, "unpaired_electrons": {"+1": 1, "0": 0}}, "bader_charges": {"method": "Bader's partition of r²SCAN's density in our DFT code, on VASP's structures and spins, in units of e. They are usually much smaller than formal charges.", "doubt": "For this defect, or for many in silicon, our DFT code warned of the partition, or left some electrons in basins without a nucleus. So all these charges may be far off.", "by_the_cell's_charge": {"0": {"guest": 2.0, "atom_that_it_replaces": 2.16, "nearest_neighbours": [{"element": "N", "count": 4, "mean_charge": -2.37, "in_the_perfect_crystal": -2.41}]}, "−2": {"guest": 1.97, "atom_that_it_replaces": 2.16, "nearest_neighbours": [{"element": "N", "count": 4, "mean_charge": -2.38, "in_the_perfect_crystal": -2.41}]}}}, "second_code": {"method": "Our DFT code repeated the stable states in r²SCAN as single points on VASP's structures and spins, with its own PAW files and its own energies of the elements. It then searched each for a lower electronic state, with the spin free and the atoms held. The structures, the band edges, any change in a larger supercell and any hydrogen-like estimate are taken from the first calculation, so those aren't checked. For a localised carrier only the closed shell at its structure was repeated, since its energy is taken from that.", "levels_above_valence_band": {"(+1/0)": {"VASP_eV": 0.14, "dft_eV": 0.12, "difference_as_percent_of_the_gap": -0.4}}, "formation_energy_from_the_elements_in_mid_gap": {"VASP_eV": -2.18, "dft_eV": -2.21, "difference_as_percent": -1.2}, "search_by_charge": {"0": "It found no state more than 0.05 eV lower.", "−2": "It found no state more than 0.05 eV lower."}}}, "HSE06": {"method": {"name": "HSE06 supercell at one k-point, with the atoms relaxed from where r²SCAN left them after a search in PBEsol, and corrected for its size, with r²SCAN's changes of energy in a larger supercell of 240 atoms", "program": "Our DFT code, after the semilocal runs in VASP 6.6.1, with our own scripts for the search, the relaxations and the size correction", "known_error": "As it's run here, against 18 measured levels of s and p elements on a site (13 in Si or Ge), this method was 0.08 eV off on average, or 9% of the gap (36% at worst), and mostly too high, where guessing mid-gap is 32% off. That passed our mark. The tests of the method as it's run here weren't blind: the calculation, and our rules for which values count, were refined after results on those cases had been seen, though nothing was fitted to them. It usually binds a localised hole less deeply than the study in r²SCAN does."}, "values": {"host_band_gap_eV": 5.04, "stable_charges": null, "transition_levels": [{"charges": "0/-2", "above_valence_band_eV": null, "below_conduction_band_eV": null}]}}, "DD-RSH-CAM": {"method": {"name": "DD-RSH-CAM supercell at one k-point, with the atoms relaxed from where r²SCAN left them after a search in PBEsol, and corrected for its size, with r²SCAN's changes of energy in a larger supercell of 240 atoms", "program": "Our DFT code, after the semilocal runs in VASP 6.6.1, with our own scripts for the search, the relaxations and the size correction", "known_error": "As it's run here, against 16 measured levels of s and p elements on a site (13 in Si or Ge), this method was 0.10 eV off on average, or 10% of the gap (42% at worst), and mostly too high, where guessing mid-gap is 31% off. That passed our mark. It gave no value for 2 more. The tests of the method as it's run here weren't blind: the calculation, and our rules for which values count, were refined after results on those cases had been seen, though nothing was fitted to them. Localised holes have come out over 1 eV too deep, which for Li in MgO is over 150% of the measured depth."}, "values": {"host_band_gap_eV": 5.89, "stable_charges": null, "transition_levels": [{"charges": "+1/0", "above_valence_band_eV": 0.28, "below_conduction_band_eV": 5.62}, {"charges": "0/-2", "above_valence_band_eV": null, "below_conduction_band_eV": null}]}}}, "agreement": "This defect has no settled list of stable charges in HSE06 or DD-RSH-CAM, so the functionals aren't compared on those, or on whether it has donor or acceptor levels. The one level that can be compared is (+1/0): r²SCAN and DD-RSH-CAM put it 3% and 5% of the way up their gaps, and differ by 2% of the gap. Levels that aren't settled in HSE06 and DD-RSH-CAM are left out of this comparison, and may differ more. These results aren't independent: the hybrids start from r²SCAN's structures and spins, or from each other's, and try no other charge, and r²SCAN takes HSE06's band edges.", "formation_energy_from_the_elements_in_mid_gap": {"about": "The guest comes from its element at 0 K, and any atom that it replaces returns to its own, so no compound limits their chemical potentials. The Fermi level is in the middle of HSE06's gap, and each method has its own lowest charge there. The elements have r²SCAN's structures and magnetic orders in each method, but for weak moments and moves worth under 0.05 eV, and any change that r²SCAN found in a larger supercell is added in each. Unless it's noted otherwise, the r²SCAN and rev-vdW-DF2 values are VASP's, shifted by our DFT code's difference from it on single points in r²SCAN. The HSE06 value comes from the same code and supercells as its levels, with no dispersion forces. The rev-vdW-DF2 value comes from single points in VASP on r²SCAN's structures and spins, at each charge within 0.5 eV of the lowest in r²SCAN. HSE06's and rev-vdW-DF2's formation energies haven't been checked against measurements. HSE06's value rests on elemental Y, and a hybrid is poorly suited to a metal with partly filled d bands.", "r²SCAN": {"program": "VASP, shifted towards our DFT code", "charge": 0, "energy_eV": -2.21}, "HSE06": {"program": "our DFT code", "charge": 0, "energy_eV": -2.26, "by_charge_with_fermi_level_at_valence_band_top_eV": {"0": -2.26}}, "rev-vdW-DF2": {"program": "VASP, shifted towards our DFT code", "charge": 0, "energy_eV": -1.76}, "agreement": {"on_the_sign": "they agree", "spread_eV": 0.5, "spread_as_percent_of_the_mean_size": 24}}, "explaining_quantities": {"about": "These are for the first supercell, and the charges that came out stable, except those whose energy is only an estimate. Each functional relaxes from the last one's structure, and stops once it's predicted to gain under 8 meV more (16 in r²SCAN, after its first step), so distances may be a few hundredths of an Å off its own minimum, or still the last one's. One k-point can split bonds that should be equal, by as much as 6% for a soft centre in a narrow gap, and so a splitting of that size doesn't show a real distortion. A guest's move off its site may be false too. Orbitals are Kohn–Sham ones at the supercell's one k-point, which misses the band edges, and count from that functional's own valence-band top with no correction for the cell's charge, so they aren't transition levels. The nearest atoms needn't all be bonded.", "host_band_edges_on_r²SCAN's_structure_with_the_mean_potentials_aligned": {"r²SCAN": {"valence_band_top_eV": 0.0, "conduction_band_bottom_eV": 4.35}, "HSE06": {"valence_band_top_eV": -0.65, "conduction_band_bottom_eV": 4.43}}, "host_static_permittivity_in_r²SCAN_principal_values": [8.9, 9.5, 9.6], "r²SCAN": {"moments_and_shares": "within VASP's atomic spheres", "nearest_atoms_of_the_replaced_atom_Å": {"N": [1.63, 1.68, 1.71, 1.71]}, "by_charge": {"+1": {"nearest_atoms_Å": {"N": [2.18, 2.19, 2.19, 2.3]}, "guest_off_its_site_Å": 0.14, "largest_move_of_a_host_atom_Å": 0.54, "percent_of_the_trapped_carrier_on_the_guest": 17}, "0": {"nearest_atoms_Å": {"N": [2.18, 2.19, 2.19, 2.22]}, "guest_off_its_site_Å": 0.19, "largest_move_of_a_host_atom_Å": 0.55, "the_cell's_moment_μB": 0, "highest_filled_orbital": {"eV": -0.17, "percent_on_the_guest": 2}, "lowest_empty_orbital": {"eV": 5.0, "percent_on_the_guest": 32}}, "-2": {"is_settled": false, "nearest_atoms_Å": {"N": [2.16, 2.17, 2.18, 2.22]}, "guest_off_its_site_Å": 0.17, "largest_move_of_a_host_atom_Å": 0.54, "the_cell's_moment_μB": 0, "highest_filled_orbital": {"eV": 2.89, "percent_on_the_guest": 0}, "lowest_empty_orbital": {"eV": 4.93, "percent_on_the_guest": 38}}}}, "HSE06": {"moments_and_shares": "Hirshfeld's and Voronoi's, in our DFT code", "nearest_atoms_of_the_replaced_atom_Å": {"N": [1.63, 1.68, 1.71, 1.71]}, "by_charge": {"0": {"is_settled": false, "nearest_atoms_Å": {"N": [2.19, 2.2, 2.2, 2.21]}, "guest_off_its_site_Å": 0.19, "largest_move_of_a_host_atom_Å": 0.57, "the_cell's_moment_μB": 0, "highest_filled_orbital": {"eV": -0.2, "percent_on_the_guest": 1}, "lowest_empty_orbital": {"eV": 5.7, "percent_on_the_guest": 9}}, "-2": {"is_settled": false, "nearest_atoms_Å": {"N": [2.17, 2.19, 2.2, 2.22]}, "guest_off_its_site_Å": 0.17, "largest_move_of_a_host_atom_Å": 0.56, "the_cell's_moment_μB": 0, "highest_filled_orbital": {"eV": 3.1, "percent_on_the_guest": 0}, "lowest_empty_orbital": {"eV": 5.65, "percent_on_the_guest": 19}}}}, "DD-RSH-CAM": {"moments_and_shares": "Hirshfeld's and Voronoi's, in our DFT code", "nearest_atoms_of_the_replaced_atom_Å": {"N": [1.63, 1.68, 1.71, 1.71]}, "by_charge": {"+1": {"is_settled": false, "nearest_atoms_Å": {"N": [2.17, 2.18, 2.18, 2.33]}, "guest_off_its_site_Å": 0.16, "largest_move_of_a_host_atom_Å": 0.55, "the_cell's_moment_μB": 1, "moment_on_the_guest_μB": 0.07, "highest_filled_orbital": {"eV": -0.25, "percent_on_the_guest": 0}, "lowest_empty_orbital": {"eV": 1.78, "percent_on_the_guest": 8}}, "0": {"is_settled": false, "nearest_atoms_Å": {"N": [2.19, 2.2, 2.2, 2.21]}, "guest_off_its_site_Å": 0.18, "largest_move_of_a_host_atom_Å": 0.56, "the_cell's_moment_μB": 0, "highest_filled_orbital": {"eV": -0.21, "percent_on_the_guest": 1}, "lowest_empty_orbital": {"eV": 6.63, "percent_on_the_guest": 8}}, "-2": {"is_settled": false, "nearest_atoms_Å": {"N": [2.18, 2.19, 2.2, 2.22]}, "guest_off_its_site_Å": 0.17, "largest_move_of_a_host_atom_Å": 0.56, "the_cell's_moment_μB": 0, "highest_filled_orbital": {"eV": 3.33, "percent_on_the_guest": 0}, "lowest_empty_orbital": {"eV": 6.6, "percent_on_the_guest": 17}}}}}, "structure": {"host": {"relaxed_in": "r²SCAN", "relaxed_by": "our DFT code", "cell": {"a": 9.766, "b": 6.092, "c": 7.183, "beta": 132.7}, "sites": [["Al", "2a", 0, 0, 0], ["Al", "2a", 0.0951, 0, 0.6771], ["Al", "2a", 0.5158, 0, 0.004], ["Al", "4b", 0.2637, 0.2519, 0.5113], ["Al", "4b", 0.3422, 0.2447, 0.1726], ["B", "2a", 0.5887, 0, 0.6741], ["N", "2a", 0.3234, 0, 0.0039], ["N", "2a", 0.4203, 0, 0.671], ["N", "2a", 0.7938, 0, 0.9766], ["N", "2a", 0.9055, 0, 0.6749], ["N", "4b", 0.0727, 0.2707, 0.5221], ["N", "4b", 0.1504, 0.2458, 0.1743]], "starting_structure": "an ordered model of a disordered alloy, made by putting other elements into a structure from the Materials Project or the Crystallography Open Database and relaxing it with the learned potential PET-OMat"}, "defect_in_r²SCAN": {"supercell_vectors_Å": [[9.766, 0.0, 0.005], [4.883, -9.137, 0.003], [-0.018, 0.0, -10.558]], "the_16_nearest_atoms_from_the_guest_by_charge_Å": {"+1": [["N", 0.51, 0.0, 2.12], ["N", 0.61, -1.85, -1.0], ["N", 0.61, 1.85, -1.0], ["N", -2.3, 0.0, 0.05], ["N", 2.76, 0.0, 0.06], ["Al", 2.35, 0.0, 1.91], ["Al", 2.45, 1.62, -0.87], ["Al", 2.45, -1.62, -0.87], ["Al", -0.08, -1.6, -2.7], ["Al", -0.08, 1.6, -2.7], ["Al", -0.08, -3.18, 0.05], ["Al", -0.08, 3.19, 0.05], ["Al", -2.59, 0.0, 1.91], ["Al", -2.66, 1.62, -0.86], ["Al", -0.09, -1.6, 2.82], ["Al", -2.67, -1.62, -0.86]], "0": [["N", 0.48, 0.0, 2.13], ["N", 0.57, 1.85, -1.02], ["N", 0.57, -1.85, -1.01], ["N", -2.22, 0.0, 0.03], ["N", 2.74, 0.0, 0.05], ["Al", 2.33, 0.0, 1.91], ["Al", 2.42, 1.62, -0.88], ["Al", 2.42, -1.63, -0.88], ["Al", -0.14, 1.6, -2.7], ["Al", -0.14, -1.6, -2.7], ["Al", -0.13, 3.18, 0.03], ["Al", -0.14, -3.18, 0.03], ["Al", -2.63, 0.0, 1.82], ["Al", -2.69, 1.56, -0.83], ["Al", -2.69, -1.56, -0.83], ["Al", -0.14, 1.59, 2.8]], "-2, not settled": [["N", 0.53, 0.04, 2.1], ["N", 0.57, 1.84, -1.0], ["N", 0.58, -1.82, -1.05], ["N", -2.22, 0.02, -0.02], ["N", 2.77, 0.01, 0.0], ["Al", 2.38, 0.02, 1.87], ["Al", 2.41, 1.64, -0.91], ["Al", 2.43, -1.6, -0.95], ["Al", -0.14, 1.6, -2.7], ["Al", -0.13, -3.16, 0.0], ["Al", -0.13, -1.58, -2.73], ["Al", -2.63, 0.03, 1.78], ["Al", -0.1, -1.56, 2.77], ["Al", -0.11, 1.64, 2.77], ["Al", -0.11, 3.22, 0.0], ["Al", -2.69, -1.55, -0.88]]}}}, "notes": {"on all the methods": ["Charges from +2 to −2 were calculated, in a supercell of 96 atoms whose images lie 9.8 Å apart. There, at one mean-value k-point, away from Γ, VASP relaxed 45 defect structures with PBEsol, and then, with r²SCAN, the best at each charge that the defect held. A relaxation stops, often at its first step in the second functional, once it is predicted to gain under 4 meV more in the first or 8 meV in the second (16 after its first step), and that gain is counted. One that runs out of steps may have up to 50 meV left. The size correction (after Kumagai and Oba) uses a static permittivity of 8.9 to 9.6 by axis. Of the structures in PBEsol, 20 began from random distortions, at charges of 0, −1 and −2. Where PBEsol left other forms near the best there, the lowest few were relaxed in r²SCAN too. Last, one in PBEsol began from the best structure of a nearby charge. That stage found no clearly lower state that is counted.", "An electron that might trap itself beside it wasn't sought.", "This Y has its usual valence at a charge of 0, so at −2 the last electrons may be trapped on the host's atoms beside it.", "Only the nearest neighbours are listed, so longer bonds may be left out.", "Every value leaves out spin–orbit coupling, which in r²SCAN hardly changes the host's gap.", "The host was relaxed with its symmetry kept. On a coarser k-mesh that both codes took, VASP's gap with the supercell's PAW files differs from our DFT code's in HSE06 by −0.005 eV (−0.1%), and in DD-RSH-CAM by −0.019 eV (−0.3%).", "DD-RSH-CAM's share of exact exchange comes from the electronic permittivity in r²SCAN, and wasn't made self-consistent. Fitted to the screening in the random-phase approximation on r²SCAN's bands, its inverse range is 1.45 Å⁻¹.", "The search can still miss a lower structure. In 91 settled defects of a random sample, twelve further random starting structures at each charge that they held lowered the least energy at some Fermi level by over 0.1 eV in 11, in r²SCAN's first supercell. The median of those falls was 0.4 eV (17% of the gap), and the largest 1.9 eV. Counting unstable charges too, 27 of 424 states fell by over 0.1 eV. This record's values include no such further random structures.", "To scale any error here, 0.1 eV is 2% of this crystal's gap in HSE06. The tests and other runs of ours that the methods' notes cite mostly used earlier builds of the programs."], "on r²SCAN": ["Its formation energy is below zero at every Fermi level, so either the crystal takes up this defect in bulk, or a competing phase that would limit it isn't listed.", "Aligned by the mean electrostatic potential, HSE06's valence-band top lies 0.65 eV below r²SCAN's, and its conduction-band bottom 0.08 eV above r²SCAN's, whose gap is 4.35 eV with the supercell's settings. Unless it is said below, a deep level stays put while those edges move, so its depth changes by that edge's shift.", "With r²SCAN, VASP also relaxed the states that are stable or nearly so in a larger supercell, of 240 atoms whose images lie 14.4 Å apart, and corrected them likewise. That changed their energies by −0.06 eV at +1 with the hole trapped, −0.10 eV at +1 with the hole trapped in another way, −0.14 eV at 0, −0.13 eV at −1 and +0.01 eV at −2. The results include those changes, while the structures and the relaxation that follows a capture are the first cell's. Any other charge takes the change of the nearest one that was repeated without a trapped carrier. Counting from the valence-band top, the first cell alone gave (+1/0) at 0.21 eV; (0/−2) at 4.90 eV. Not all of that is settled. A still larger cell might move the formation energy by up to as much again, either way.", "At the level (+1/0) the hole is localised on a single N (one with 3 Al and 1 Y neighbours). Its energy is taken from the orbital that it empties, in the distorted cell with that orbital filled, since r²SCAN would spread it out, and moves with the valence-band top from r²SCAN to HSE06.", "At a charge of 0, it has 4 N at 2.18 to 2.22 Å, where B had 4 N at 1.63 to 1.71 Å. At a charge of −2, it has 4 N at 2.16 to 2.22 Å, where B had 4 N at 1.63 to 1.71 Å. At a charge of +1 the defect has the localised hole. 45% of its orbital is on one N, with 17% on one Y and 23% in all on three more N nearby. The first N's 3 bonds to Al, of 1.84 Å, lengthen by 0.05 Å, and its bond to Y, of 2.22 Å, lengthens by 0.08 Å.", "These energies put the crystal 135 meV per atom above its competing phases of other formulas, so it is taken as level with them, which narrows the chemical potentials' range or fixes them.", "The following capture's numbers are only for information, and aren't settled, since the energy of one of its two charges isn't. At a charge of −2 the defect can capture a hole from the valence-band top, which frees 4.93 eV. The atoms then move, by 1.4 amu^½ Å in mass-weighted distance, and give 1.08 eV to phonons, so the emission peaks at 3.85 eV. Of that relaxation, 0.11 eV is the correction for the cell's size, mostly for the ions' polarisation beyond it. The motion and its forces are only those within the cell. By the forces that set off that motion, the phonons' mean energy is 85 meV, and so the Huang–Rhys factor is 13. That makes the band 0.71 eV wide at half its height in the cold, and 0.74 eV at 300 K. The two states' parabolas cross 3.4 eV up, which is the classical barrier to capture without light. Any error in HSE06's gap passes into these energies. This capture is at the level (−1/−2), 4.93 eV above the valence-band top and 0.16 eV below the conduction-band bottom. That isn't among the levels above, since the state at a charge of −1 misses being stable by 0.05 eV where it comes nearest. In that state, with one unpaired electron and 70% of the atoms' spin on three N and three B, it has 4 N at 2.18 to 2.22 Å, where B had 4 N at 1.63 to 1.71 Å.", "At a charge of −2, but for the move of the conduction-band bottom to HSE06's, electrons are bound hardly more deeply than in the perfect crystal, if at all, and may lie on the host. So that charge isn't counted. Whether a charge more negative than 0 is stable isn't known, since that turns on an energy that this method can't give.", "These numbers aren't settled, and are only for information. With the Fermi level at the valence-band top, the formation energy came out at 3.99 eV at a charge of −1 and 8.92 eV at −2. Counted from the valence-band top, the runs put the level (0/−2) at 4.98 eV.", "With the Fermi level at the valence-band top, the formation energy is 2.52 eV at a charge of +2. By these runs that charge is never stable, and in a larger cell the defect may not keep it.", "N₂ is taken as no richer than at 1000 K and 1 bar, and all else is at 0 K. With the Fermi level less than 1.17 eV above the valence-band top its energy is below zero, so it would form until it had pushed the Fermi level back. No growth is in equilibrium with so unstable a crystal. ", "The supercell's shape and volume were held, and the strain around this Y reaches its images, so the formation energies may be too high or too low.", "Where Y has a partly filled d shell, its levels are less sure, since r²SCAN misplaces such a shell. HSE06 often makes so wide a gap too narrow, by a few tenths of an eV or, in the widest, by over 2 eV, so levels may lie further from one edge or both than is given, and one just inside the true gap may be missed. The edges' error also passes into the formation energies of charged states, and of those with a shallow or localised carrier.", "The chemical potentials rest on energies at 0 K in r²SCAN, by our DFT code, of the elements, the host and any competing phases, each relaxed within its symmetry and searched for lower magnetic states in small cells. Those phases were picked from lists of known and predicted crystals by earlier calculations and learned potentials' estimates, so one may have been missed. Unmeasured cells that seem to be only the host with a little of the guest weren't counted.", "The formation energy depends only on the difference between the two chemical potentials, and other pairs may give the same."], "on HSE06": ["Our DFT code then relaxed the perfect cell and five of the defect's structures in HSE06, on the same lattice. The perfect cell's atoms moved by up to 0.01 Å, which gained 0.01 eV, and the defect's structures were given the same moves beforehand. The valence-band top and the gap of 5.04 eV are HSE06's by our DFT code for the crystal's own cell, whose atoms were relaxed likewise, but on a k-mesh and with its symmetry kept. That narrowed the gap by 0.04 eV.", "The study in r²SCAN has these doubts. At a charge of −2, but for the move of the conduction-band bottom to HSE06's, electrons are bound hardly more deeply than in the perfect crystal, if at all, and may lie on the host. So that charge isn't counted. Whether a charge more negative than 0 is stable isn't known, since that turns on an energy that this method can't give. The hybrid started only from its structures, so a level beside a charge of −2 isn't settled here either.", "At each structure's end our DFT code searched for a lower electronic state, with the net spin free. The atoms were held in that search, so it can miss a state that is lower only once they have moved. For the states that count it found none more than 0.03 eV lower.", "With r²SCAN, VASP also relaxed the states that are stable or nearly so in a larger supercell, of 240 atoms whose images lie 14.4 Å apart, and corrected them likewise. That changed their energies by −0.06 eV at +1, −0.14 eV at 0, −0.13 eV at −1 and +0.01 eV at −2. HSE06 wasn't run in that cell, and its energies at those charges are given the same changes. Any other charge takes the change of the nearest one that was repeated without a trapped carrier. Where its own hole is spread and not trapped, that state takes the change of the one without it.", "As the Fermi level rises through the gap, the defect's charge seems to go from 0 to −2. (0/−2) isn't settled, and came out 4.81 eV above the valence-band top and 0.24 eV below the conduction-band bottom. It takes more than one electron at once (negative U), and there the charge −1 lies 0.11 eV higher. No positive state was found to be stable in the gap (though the crossing (+1/0) lies only 0.19 eV inside the valence band).", "Counting from the valence-band top, the study from r²SCAN's energies, in HSE06's gap of 5.08 eV on r²SCAN's structure, has (+1/0) at 0.13 eV; (0/−2) at 4.98 eV. That study's energy at a charge of +1 isn't plain r²SCAN's, whose self-interaction tends to spread a carrier. The trapped hole's energy is taken from its orbital, as calculated in the same structure without that carrier. Not all of that study's levels are settled.", "At a charge of 0, it has 4 N at 2.19 to 2.21 Å, where B had 4 N at 1.63 to 1.71 Å. At a charge of −2, it has 4 N at 2.17 to 2.22 Å, where B had 4 N at 1.63 to 1.71 Å.", "The defect's own relaxation in HSE06 gained 0.03 eV at +2, 0.01 eV at +1, 0.01 eV at 0, 0.02 eV at −1 and 0.03 eV at −2.", "The following capture's numbers are only for information, and aren't settled, since one of its two states isn't counted as stable. At a charge of −2 the defect can capture a hole from the valence-band top, which frees 4.70 eV. The atoms then move, by 1.5 amu^½ Å in mass-weighted distance, and give 1.05 eV to phonons, so the emission peaks at 3.65 eV. Of that relaxation, 0.11 eV is the correction for the cell's size, mostly for the ions' polarisation beyond it. The motion and its forces are only those within the cell. By the forces that set off that motion, the phonons' mean energy is 87 meV, and so the Huang–Rhys factor is 12. That makes the band 0.71 eV wide at half its height in the cold, and 0.74 eV at 300 K. The two states' parabolas cross 3.2 eV up, which is the classical barrier to capture without light. Any error in HSE06's gap passes into these energies. This capture is at the level (−1/−2), 4.70 eV above the valence-band top and 0.35 eV below the conduction-band bottom. That isn't among the levels above, since the state at a charge of −1 misses being stable by 0.11 eV where it comes nearest. In that state, with one unpaired electron, it has 4 N at 2.18 to 2.21 Å, where B had 4 N at 1.63 to 1.71 Å.", "That near the conduction-band bottom, and at so high a charge, (0/−2) may not lie in the gap at all, given the error of the correction for the cell's size.", "HSE06 often makes so wide a gap too narrow, by a few tenths of an eV or, in the widest, by over 2 eV, so levels may lie further from one edge or both than is given, and one just inside the true gap may be missed."], "on DD-RSH-CAM": ["Our DFT code then relaxed the perfect cell and five of the defect's structures in DD-RSH-CAM, on the same lattice. The perfect cell's atoms hardly moved. The valence-band top and the gap of 5.89 eV are DD-RSH-CAM's by our DFT code for the crystal's own cell, whose atoms were relaxed likewise, but on a k-mesh and with its symmetry kept. That hardly changed the gap. DD-RSH-CAM's share of exact exchange falls from 100% at short range to 23% at long range, which is the inverse of the crystal's electronic permittivity, and is half way between at 0.3 Å.", "The study in r²SCAN has these doubts. At a charge of −2, but for the move of the conduction-band bottom to HSE06's, electrons are bound hardly more deeply than in the perfect crystal, if at all, and may lie on the host. So that charge isn't counted. Whether a charge more negative than 0 is stable isn't known, since that turns on an energy that this method can't give. The hybrid started only from its structures, so a level beside a charge of −2 isn't settled here either.", "At each structure's end our DFT code searched for a lower electronic state, with the net spin free. The atoms were held in that search, so it can miss a state that is lower only once they have moved. For the states that count it found none more than 0.03 eV lower.", "With r²SCAN, VASP also relaxed the states that are stable or nearly so in a larger supercell, of 240 atoms whose images lie 14.4 Å apart, and corrected them likewise. That changed their energies by −0.06 eV at +1, −0.14 eV at 0, −0.13 eV at −1 and +0.01 eV at −2. DD-RSH-CAM wasn't run in that cell, and its energies at those charges are given the same changes. Any other charge takes the change of the nearest one that was repeated without a trapped carrier. Where its own hole is spread and not trapped, that state takes the change of the one without it.", "As the Fermi level rises through the gap, the defect's charge seems to go from +1 to 0, then −2. (+1/0) lies 0.28 eV above the valence-band top and 5.62 eV below the conduction-band bottom. (0/−2) isn't settled, and came out 5.41 eV above the valence-band top and 0.48 eV below the conduction-band bottom. It takes more than one electron at once (negative U), and there the charge −1 lies 0.10 eV higher.", "Counting from the valence-band top, the study from r²SCAN's energies, in HSE06's gap of 5.1 eV, has (+1/0) at 0.13 eV; (0/−2) at 4.98 eV. That puts (+1/0) 4.95 eV and (0/−2) 0.11 eV below HSE06's conduction-band bottom. That study's energy at a charge of +1 isn't plain r²SCAN's, whose self-interaction tends to spread a carrier. The trapped hole's energy is taken from its orbital, as calculated in the same structure without that carrier. Not all of that study's levels are settled.", "At a charge of 0, it has 4 N at 2.19 to 2.21 Å, where B had 4 N at 1.63 to 1.71 Å. At a charge of +1, with one unpaired electron and 60% of the atoms' spin on one N, it has 4 N at 2.17 to 2.33 Å, where B had 4 N at 1.63 to 1.71 Å. At a charge of −2, it has 4 N at 2.18 to 2.22 Å, where B had 4 N at 1.63 to 1.71 Å.", "The defect's own relaxation in DD-RSH-CAM gained 0.05 eV at +2, 0.02 eV at +1, 0.01 eV at 0, 0.02 eV at −1 and 0.03 eV at −2.", "The following capture's numbers are only for information, and aren't settled, since one of its two states isn't counted as stable. At a charge of −2 the defect can capture a hole from the valence-band top, which frees 5.31 eV. The atoms then move, by 1.5 amu^½ Å in mass-weighted distance, and give 1.07 eV to phonons, so the emission peaks at 4.24 eV. Of that relaxation, 0.11 eV is the correction for the cell's size, mostly for the ions' polarisation beyond it. The motion and its forces are only those within the cell. By the forces that set off that motion, the phonons' mean energy is 88 meV, and so the Huang–Rhys factor is 12. That makes the band 0.72 eV wide at half its height in the cold, and 0.75 eV at 300 K. The two states' parabolas cross 4.2 eV up, which is the classical barrier to capture without light. Any error in DD-RSH-CAM's gap passes into these energies. This capture is at the level (−1/−2), 5.31 eV above the valence-band top and 0.59 eV below the conduction-band bottom. That isn't among the levels above, since the state at a charge of −1 misses being stable by 0.10 eV where it comes nearest. In that state, with one unpaired electron, it has 4 N at 2.18 to 2.22 Å, where B had 4 N at 1.63 to 1.71 Å.", "The search can miss holes that are trapped on separate anions, and the hybrid was given a further start for them only where its notes say so, on one choice of atoms. So a state with several holes may lie lower than any here, by some tenths of an eV or more, which would move or add levels on the valence band's side."]}, "run_times": ["HSE06 single point, with a search for lower states, in our DFT code, 2 runs (96 atoms): 156 to 338 s each on 8 vCPUs (AMD EPYC, Intel Xeon).", "HSE06 relaxation, with a search for lower states, in our DFT code, 6 runs (96 atoms): 151 to 3,582 s each on 8 vCPUs (AMD EPYC, Intel Xeon).", "HSE06 band edges of the host in our DFT code (16 atoms): 18 s on 16 vCPUs (AMD EPYC).", "HSE06 relaxation of the host's own cell in our DFT code (16 atoms): 50 s on 8 vCPUs (AMD EPYC).", "HSE06 band edges of the host in our DFT code (16 atoms): 128 s on 8 vCPUs (Intel Xeon).", "DD-RSH-CAM single point, with a search for lower states, in our DFT code, 2 runs (96 atoms): 243 to 673 s each on 8 vCPUs (AMD EPYC, Intel Xeon).", "DD-RSH-CAM relaxation, with a search for lower states, in our DFT code, 6 runs (96 atoms): 151 to 7,987 s each on 8 vCPUs (AMD EPYC, Intel Xeon).", "DD-RSH-CAM band edges of the host in our DFT code (16 atoms): 27 s on 16 vCPUs (AMD EPYC).", "DD-RSH-CAM relaxation of the host's own cell in our DFT code (16 atoms): 93 s on 8 vCPUs (AMD EPYC).", "DD-RSH-CAM band edges of the host in our DFT code (16 atoms): 83 s on 8 vCPUs (AMD EPYC).", "HSE06 single point of a reference in our DFT code, 2 runs (2 to 12 atoms): 19 to 66 s each on 8 vCPUs (AMD EPYC, Intel Xeon).", "r²SCAN single point, with a search for lower states, in our DFT code, 4 runs (96 atoms): 30 to 91 s each on 8 vCPUs (AMD EPYC, Intel Xeon).", "r²SCAN single point of a reference in our DFT code, 2 runs (2 to 12 atoms): 3 to 10 s each on 8 vCPUs (AMD EPYC, Intel Xeon)."]}